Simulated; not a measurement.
{"formula": "Ca3Au9In2", "space_group": "Immm", "property": "relaxed structure and formation energy", "method": {"name": "r²SCAN", "program": "dft", "known_error": "On alloys and other crystals with few anions or none in our tests, it missed measured formation enthalpies by 0.05 eV per atom and volumes by 1.5% on average. Its competing phases and elements may have used any of our builds. Put on one zero, their energies agreed within 0.13 meV per atom in nine of ten, but about one magnetic run in fifty ended in another state."}, "notes": ["The values with spin–orbit coupling rest on a further run, with no atom moved. All the others leave it out.", "The hull is built from a list of measured and predicted phases of these elements, in the same method. Most of those were relaxed by a learned potential and then loosely by DFT, which in a few left the potential's cell as it was.", "In our tests the cohesive energies of 22 transition metals missed by 0.4 eV per atom on average, and a compound carries its elements' errors in proportion.", "The states at the Fermi level are averaged over about 0.1 eV.", "A label such as Ca1 counts that element's sites, in the structure's order.", "The formation energy is relative to fcc Ca, fcc Au and tetragonal In.", "Our list of phases has no other structure of this formula, so none was compared."], "structure": {"cell": {"a": 4.233, "b": 10.613, "c": 13.453}, "sites": [["Ca", "2a", 0, 0, 0], ["Ca", "4i", 0, 0, 0.2904], ["Au", "2d", 0.5, 0, 0.5], ["Au", "8l", 0, 0.2995, 0.1463], ["Au", "8l", 0, 0.3735, 0.3502], ["In", "4h", 0, 0.1885, 0.5]], "relaxed_in": "r²SCAN", "before_relaxation": {"source": "a calculated one from the Alexandria database", "space_group": "Immm", "cell": {"a": 4.3, "b": 10.684, "c": 13.546}, "sites": [["Ca", "2a", 0, 0, 0], ["Ca", "4i", 0, 0, 0.2886], ["Au", "2d", 0.5, 0, 0.5], ["Au", "8l", 0, 0.2997, 0.1484], ["Au", "8l", 0, 0.3734, 0.3525], ["In", "4h", 0, 0.1856, 0.5]]}}, "values": {"formation_energy_eV_per_atom": -0.573, "energy_above_hull_meV_per_atom": 39, "cohesive_energy_eV_per_atom": 3.56, "band_gap_eV": 0.0, "states_at_fermi_level_per_eV_per_atom": 0.29, "unenhanced_sommerfeld_coefficient_mJ_per_K2_per_mol_of_atoms": 0.68, "density_g_per_cm3": 11.66, "volume_Å3_per_atom": 21.58, "magnetic_order": "none", "formation_energy_with_spin_orbit_eV_per_atom": -0.573, "band_gap_with_spin_orbit_eV": 0.0, "states_at_fermi_level_with_spin_orbit_per_eV_per_atom": 0.3, "dimensions_of_bonding": 3, "is_polar": false, "nearest_neighbours_Å": {"Au–Au": 2.69, "Au–In": 2.81, "Ca–Au": 3.12}, "neighbours": {"Ca1": "12 Au (8 at 3.22 and 4 at 3.74 Å)", "Ca2": "12 Au (8 at 3.12 to 3.14 and 4 at 3.53 to 3.72 Å) and 2 In at 3.46 Å", "Au1": "4 Au at 2.90 Å, 4 In at 2.91 Å and 4 Ca at 3.53 Å [cuboctahedron]", "Au2": "4 Au (2 at 2.80, 1 at 2.85 and 1 at 2.90 Å), 2 In at 2.89 Å and 4 Ca (2 at 3.12, 1 at 3.72 and 1 at 3.74 Å) [2 more Au at 3.66 Å]", "Au3": "4 Au (1 at 2.69, 2 at 2.80 and 1 at 2.85 Å), 1 In at 2.81 Å and 4 Ca (2 at 3.14 and 2 at 3.22 Å)", "In": "8 Au (2 at 2.81, 4 at 2.89 and 2 at 2.91 Å) and 2 Ca at 3.46 Å"}, "shortest_distances_of_other_pairs_Å": {"Ca–Ca": 3.91}, "lowest_mixture_of_other_formulas": [{"formula": "Ca4Au10In3", "space_group": "Cmce", "share_of_atoms": 0.643, "formation_energy_eV_per_atom": -0.668, "structure_is_from": "the Materials Project"}, {"formula": "CaAu5In", "space_group": "I-4m2", "share_of_atoms": 0.206, "formation_energy_eV_per_atom": -0.465, "structure_is_by_analogy": true}, {"formula": "Ca2Au7", "space_group": "Cmcm", "share_of_atoms": 0.151, "formation_energy_eV_per_atom": -0.571, "structure_is_by_analogy": true}], "energy_above_that_mixture_meV_per_atom": 39}, "notes_on_the_results": {"notes": ["DFT reaches this structure both by itself and after a learned potential has taken the relaxation's first steps. No distortion of lower symmetry was looked for, except any that an order of spins or orbitals brings, so the crystal may be unstable against one.", "No lower state came from starting with parallel spins."]}, "run_times": {"relaxation_and_ground_state": ["The learned potential PET-MAD, first guess at the structure, which DFT may not use (14 atoms): 13 s on 4 vCPUs (AMD EPYC).", "r²SCAN single point, 3 runs (14 atoms): from 44 s (135 k-points, light settings) to 71 s (40 k-points, spin-polarised) on 4 vCPUs (Intel Xeon), summing to 3.1 min.", "r²SCAN single point, 3 runs (14 atoms): from 11 s (135 k-points, spin-polarised, light settings) to 18 s (288 k-points) on 16 vCPUs (AMD EPYC), summing to 41 s.", "r²SCAN relaxation, 4 runs (14 atoms): from 10 s (135 k-points, 2 steps) to 26 s (135 k-points, 9 steps) on 16 vCPUs (AMD EPYC), summing to 70 s.", "r²SCAN single point with band energies (14 atoms, 135 k-points, bands at 135 k-points): 23 s on 16 vCPUs (AMD EPYC).", "r²SCAN single point with density of states (14 atoms, 81 k-points, 648-point k-mesh for the density of states): 20 s on 16 vCPUs (AMD EPYC).", "r²SCAN+SOC single point with density of states (14 atoms, 81 k-points, 648-point k-mesh for the density of states): 58 s on 16 vCPUs (AMD EPYC).", "Together these used 70 vCPU-minutes."]}}